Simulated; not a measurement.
{"formula": "CoHfCl6", "space_group": "C2/c", "property": "one free layer's structure and bands, and the energy to peel it off the crystal", "method": {"name": "r²SCAN+U+rVV10 (U = 2.3 eV on Co), with HSE06 for the gap that is marked so", "program": "dft", "known_error": "Layers with moments or a Hubbard U are all but untested against measurement, and in our tests of r²SCAN+rVV10 on others its exfoliation energies lay within the wide scatter of measurements for three crystals and 35% under the one measurement for a fourth, the gaps of 11 monolayers were on average a fifth narrower than tunnelling spectra give on a substrate (which itself narrows them), and the ionisation energies of three dichalcogenides were within 0.15 eV of the usual values on a substrate, so that with the narrow gaps their affinities came out 0.4 to 0.6 eV too large, while wide-gap BN's ionisation energy was 1.5 eV too small. Those tests were all without HSE06."}, "notes": ["Here k is in the reciprocal vectors of the layer's cell.", "The layer's gap and levels depend on the Hubbard U, and on the program: in our tests on three such layers, two programs' gaps differed by 0.03 to 0.5 eV.", "The layer's other figures leave out spin–orbit coupling.", "The free layer keeps the order of spins that it has within the crystal, though the crystal as a whole is antiferromagnetic, and no other was tried.", "The shortest contact between the crystal's layers is Cl–Cl.", "The layer was relaxed with about 14 Å of vacuum between its images, keeping its symmetry, and wasn't tested for distortions or unstable vibrations. Its cell is converged to about 0.3% by its stress, with any steps made between relaxations in fixed cells.", "The space group and the ground state are the bulk crystal's, as are the sizes of the errors in the later notes, though their warnings about the method hold for the layer too.", "The remaining notes are on the crystal's structure and ground state.", "The crystal's structure is within 0.1 Å of space group P-31c.", "In our tests on five chlorides and bromides, the gap in r²SCAN with a U was up to 1.5 eV too narrow.", "r²SCAN+U+rVV10 can choose the wrong magnetic order, or give one to a crystal that really has none.", "With a U, an order of the d orbitals can distort a crystal far more than it really does."], "caution": "Some of these results are doubtful; see the notes after them.", "values": {"exfoliation_energy_meV_per_Å2": 12.0, "exfoliation_energy_meV_per_atom": 50, "layer_band_gap_eV": 3.31, "layer_gap_is_direct": false, "layer_least_direct_gap_within_one_spin_eV": 3.48, "layer_valence_top_at": "Γ", "layer_conduction_bottom_at": "k = (0, 0.5)", "layer_band_gap_hse06_eV": 4.36, "layer_band_gap_with_spin_orbit_eV": 3.3, "layer_ionisation_energy_eV": 8.01, "layer_electron_affinity_eV": 4.7, "layer_magnetic_order": "ferromagnetic", "layer_net_moment_μB_per_formula_unit": 3.0, "layer_thickness_between_outermost_nuclei_Å": 2.85, "layer_strain_when_freed_percent": {"least": 0.2, "greatest": 0.3}, "layer_spacing_in_the_crystal_Å": 5.86, "shortest_contact_between_layers_Å": 3.65}, "structure": {"free_layer": {"layer_group_in_its_standard_setting": "c211", "cell": {"a": 6.213, "b": 6.228, "gamma": 119.92}, "columns": ["element", "x", "y", "height_Å", "moment_within_its_sphere_μB"], "atoms": [["Co", 0.9957, 0.9915, 0.0, 2.67], ["Hf", 0.6635, 0.3271, 0.0, 0.0], ["Cl", 0.9703, 0.6594, -1.425, 0.04], ["Cl", 0.684, 0.0139, -1.405, 0.04], ["Cl", 0.3284, 0.3057, -1.396, 0.04], ["Cl", 0.9773, 0.3057, 1.396, 0.04], ["Cl", 0.3299, 0.0139, 1.405, 0.04], ["Cl", 0.6891, 0.6594, 1.425, 0.04]], "relaxed_in": "r²SCAN+U+rVV10 (U = 2.3 eV on Co)"}, "bulk_crystal": {"cell": {"a": 6.195, "b": 10.77, "c": 11.713, "beta": 90.37}, "sites": [["Co", "4e", 0, 0.0013, 0.25], ["Hf", "4e", 0, 0.3334, 0.25], ["Cl", "8f", 0.145, 0.1674, 0.3712], ["Cl", "8f", 0.1759, 0.1571, 0.8689], ["Cl", "8f", 0.1772, 0.4912, 0.3697]], "relaxed_in": "r²SCAN+U+rVV10 (U = 2.3 eV on Co)", "starting_structure": "a calculated one, made by putting other elements into a structure from the Materials Project or the Crystallography Open Database and relaxing it with the learned potential PET-OMat"}}, "ground_state": {"method": "r²SCAN+U+rVV10", "program": "dft", "energy_above_hull_meV_per_atom": 0, "magnetic_order": "antiferromagnetic"}, "notes_on_the_results": {"notes": ["The edges of the layer's gap belong to opposite spins.", "Where the edges lie is less sure than the gap, since other valleys may come close.", "In HSE06, by the DFT code, at the same positions and without spin–orbit coupling, the layer's gap is 4.36 eV. The crystal's gap in HSE06 is 4.33 eV.", "In the DFT code's r²SCAN+U+rVV10, the layer's gap is 3.30 eV with spin–orbit coupling and 3.31 eV without. The run with the coupling was started with the spins along the layer's normal.", "Its electrons with a Hubbard U keep the orbitals that they fill in the crystal.", "The remaining notes are on the crystal's structure and ground state.", "The crystal's relaxation began in space group P-31c with 16 atoms in the primitive cell, and didn't keep that symmetry."]}, "run_times": {"this_property": ["r²SCAN+U+rVV10 single point, 6 runs (16 atoms, 48 k-points, spin-polarised): 16 to 65 s each on 16 vCPUs (Intel Xeon), summing to 3.2 min.", "r²SCAN+U+rVV10 single point, 2 runs (8 atoms, 16 k-points, spin-polarised, cell with vacuum): 24 to 73 s each on 4 vCPUs.", "r²SCAN+U+rVV10 relaxation in a fixed cell, 4 runs (8 atoms, 16 k-points, spin-polarised, cell with vacuum, 4 steps): 18 to 29 s each on 16 vCPUs (Intel Xeon), summing to 90 s.", "r²SCAN+U+rVV10 single point with band energies, 5 runs (8 atoms, spin-polarised, cell with vacuum): from 11 s (12 k-points, bands at 16 k-points) to 36 s (16 k-points, bands at 34 k-points) on 16 vCPUs, summing to 2.2 min.", "HSE06 single point with band energies, 2 runs (spin-polarised): 1.8 min (8 atoms, 12 k-points, bands at 5 k-points, cell with vacuum) and 2.2 min (16 atoms, 18 k-points, bands at 3 k-points) on 16 vCPUs (Intel Xeon).", "r²SCAN+U+rVV10+SOC single point with band energies (8 atoms, 12 k-points, bands at 16 k-points, cell with vacuum): 48 s on 16 vCPUs (AMD EPYC).", "Together these used 3.2 vCPU-hours."]}}